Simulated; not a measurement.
{"formula": "Ta3CoAl2C", "space_group": "Fd-3m", "property": "electron–phonon coupling and superconductivity", "method": {"name": "Harmonic phonons and their coupling to the electrons by linear response in r²SCAN, without spin–orbit coupling, and then the isotropic Eliashberg equations, with an assumed μ* of 0.13, the conventional value (arXiv:cond-mat/9604124), which we take at the phonons' root mean square energy", "program": "dft", "known_error": "In our tests on 39 superconductors it gave 0.3 to 5.5 times the measured transition temperature, and typically 1.3 times, on 20 its λ was typically 1.5 times the value inferred from experiment, and a few metals that hardly superconduct, or don't, got transitions of up to 12 K."}, "notes": ["The mesh of phonons stands for a supercell 12 Å wide. The electrons' smearing of 0.4 eV, with which the phonons were calculated, can hide a weak charge-density wave. For the sums over the Fermi surface, the phonons and their coupling were interpolated onto a much denser mesh.", "Spin–orbit coupling is left out, which may matter with Ta.", "A transition temperature of zero means that none was found down to 0.1 K."], "caution": "Some of these results are doubtful; see the notes after them.", "structure": {"origin_choice": 2, "cell": {"a": 11.536}, "sites": [["Ta", "48f", 0.4359, 0.125, 0.125], ["Co", "16c", 0, 0, 0], ["Al", "32e", 0.2065, 0.2065, 0.2065], ["C", "16d", 0.5, 0.5, 0.5]], "relaxed_in": "r²SCAN", "starting_structure": "a calculated one from the Materials Project"}, "values": {"electron_phonon_coupling_lambda": 0.27, "lambda_by_the_element_that_moves": {"Ta": 0.19, "Co": 0.04, "Al": 0.02, "C": 0.03}, "three_lowest_branches_share_of_lambda_percent": 5, "most_strongly_coupled_share_of_the_zone_that_gives_half_of_lambda_percent": 47, "superconducting_temperature_K": 0.0, "superconducting_temperature_at_other_mu_star_K": {"0.10": 0, "0.16": 0}, "superconducting_temperature_anisotropic_K": 0.0, "sommerfeld_coefficient_with_phonon_enhancement_mJ_per_K2_per_mol_of_formula_units": 7.1, "states_of_both_spins_at_fermi_level_per_eV_per_atom": 0.34, "plasma_energy_eV": 2.4, "root_mean_square_fermi_speed_1e6_m_per_s": 0.3, "coupling_weighted_logarithmic_mean_phonon_energy_meV": 20, "coupling_weighted_root_mean_square_phonon_energy_meV": 32, "lambda_times_mean_square_phonon_energy_meV2": 270, "phonon_energy_below_which_half_of_lambda_lies_meV": 17, "highest_phonon_energy_meV": 86}, "ground_state": {"method": "r²SCAN", "program": "dft", "energy_above_hull_meV_per_atom": 0, "magnetic_order": "none"}, "notes_on_the_results": {"notes": ["The density of states is averaged over much less than 0.1 eV, and a mean over that range differs from it.", "With an eighth of the points on the mesh for the Fermi surface, λ comes out 2% lower. The full mesh's density of states is within 3% of the converged one. The phonons' own mesh wasn't refined. At q = (0.5, 0.5, 0.5) in the reciprocal axes of the cell that is given, where a distortion would double the primitive cell, the phonons are merely interpolated, so an instability there could be missed."]}, "run_times": {"this_property": ["r²SCAN single point, 2 runs (28 atoms): 9 s (3×3×3 k-mesh) and 14 s (6×6×6 k-mesh) on 4 vCPUs (AMD EPYC).", "r²SCAN relaxation (28 atoms, 5×5×5 k-mesh, 3 steps): 8 s on 16 vCPUs (AMD EPYC).", "r²SCAN DFPT electron–phonon coupling with its ground state, Boltzmann resistivity and Eliashberg equations (28 atoms, 108 k-points, 4-point q-mesh, 2,048-point fine k- and q-mesh): 2.1 h on 60 vCPUs (Intel Xeon).", "Together these used 128 vCPU-hours."]}}